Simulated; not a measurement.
{"formula": "Rb2AuAs", "space_group": "Cmcm", "property": "Mössbauer parameters", "of": {"nucleus": "197Au"}, "method": {"name": "r²SCAN+rVV10", "program": "dft", "known_error": "Those of linear gold(I) were 11 to 38% too small, and those of square-planar gold(III) up to 1.9 mm/s off, most of all where the measured one is near zero."}, "notes": ["Spin–orbit coupling is left out, which can move the gradients at and beside Au. In our tests it moved some heavy elements' by next to nothing, and Bi's in Bi₂Se₃ by over half.", "The line was fitted to shifts from −1.47 to +2.45 mm/s, so one outside that range may be further off.", "The remaining notes are on the crystal's structure and ground state.", "The gap in r²SCAN+rVV10 is typically 20 to 30% too narrow, by our tests."], "values": {"sites": {"Au": {"isomer_shift_mm_per_s": null, "quadrupole_splitting_mm_per_s": -5.51, "Vzz_1e21_V_per_m2": -51.9, "asymmetry": 0.05, "Vzz_axis": "towards a neighbouring As"}}}, "structure": {"cell": {"a": 10.345, "b": 7.727, "c": 6.365}, "sites": [["Rb", "8g", 0.1708, 0.348, 0.25], ["Au", "4a", 0, 0, 0], ["As", "4c", 0, 0.7504, 0.25]], "relaxed_in": "r²SCAN+rVV10", "starting_structure": "a calculated one, made by putting other elements into a structure from the Materials Project or the Crystallography Open Database and relaxing it with the learned potential PET-OMat"}, "ground_state": {"method": "r²SCAN+rVV10", "program": "dft", "energy_above_hull_meV_per_atom": 0, "magnetic_order": "none"}, "notes_on_the_results": {"notes": ["The parameters are for atoms at rest. Velocities are for the γ ray of 77.3 keV. The splitting has the sign of eQVzz, for the ground level's tabulated quadrupole moment Q of +547 mb (Stone, IAEA, INDC(NDS)-0833, 2021).", "At Au the isomer shift comes out as +3.74 mm/s.", "By Löwdin's projections in the DFT code, Au's d orbitals hold 9.75 electrons, and dxy + dx²−y² − (dxz + dyz)/2 − dz² is +0.18, with z along the axis of Vzz. These counts move charge from anions to cations, so they compare only between sites with like neighbours, and to about 0.03 electron. A positive imbalance makes Vzz more positive, but uneven p orbitals, which aren't counted, often outweigh it.", "The isomer shift is against a source in Pt, from the density at the nucleus by a straight line that is fitted to the measured shifts of 12 sites. It misses those by nearly a fifth of their range, so the shift isn't given as a value."]}, "run_times": {"this_property": ["r²SCAN+rVV10 single point with electric field gradients (8 atoms, 144 k-points): 21 s on 4 vCPUs (Intel Xeon).", "r²SCAN+rVV10 single point (8 atoms, 144 k-points): 23 s on 4 vCPUs (Intel Xeon).", "Together these used 2.9 vCPU-minutes."]}}